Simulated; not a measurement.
{"formula": "BaGe3", "space_group": "P6_3/mmc", "property": "Bader charges", "method": {"name": "r²SCAN, with Bader's analysis of the density", "program": "our DFT code", "known_error": "In our tests on over 100 crystals, our DFT code's and VASP's mean charges of an element differed by 0.01 e in the median, and by about 0.3 e at most, in perchlorates, where our DFT code's match a calculation with all the electrons."}, "notes": ["A Bader charge is not an oxidation state: in a salt it's usually smaller, and in an alloy it also counts how the atoms share the space.", "Our own script averages the atoms' charges, and gives any maximum of the density on a bond between two like atoms of a non-metal or metalloid to those atoms.", "Electrons between the atoms, as in an electride, count as an atom's unless the density has a maximum there."], "caution": "The crystal's structure or ground state is in some doubt; see the notes after the results.", "values": {"mean_charges_e": {"Ba": 1.28, "Ge": -0.43}, "mean_basin_volumes_Å3": {"Ba": 27.9, "Ge": 25.5}}, "structure": {"cell": {"a": 6.851, "c": 5.129}, "sites": [["Ba", "2c", "1/3", "2/3", 0.25], ["Ge", "6h", 0.8746, 0.7492, 0.25]], "relaxed_in": "r²SCAN", "starting_structure": "a calculated one from the Materials Project"}, "ground_state": {"method": "r²SCAN", "program": "our DFT code", "energy_above_hull_meV_per_atom": 83, "magnetic_order": "none"}, "notes_on_the_results": {"notes": ["The remaining notes are on the crystal's structure and ground state.", "Learned potentials relaxed some other structures of this formula and put them higher, and DFT didn't calculate them, so one may still be lower."]}, "run_times": {"this_property": ["Our DFT code, r²SCAN single point with Bader charges (8 atoms, 490 k-points): 8 s on 4 vCPUs (AMD EPYC)."]}}